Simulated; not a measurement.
{"formula": "Ce2Rh6H", "space_group": "Fm-3m", "property": "optical response and colour of a metal", "method": {"name": "r²SCAN", "program": "dft", "known_error": "In our tests on 21 metals, its reflectance near 633 nm missed the measured one by 4 percentage points in the median, but by 19 to 28 in copper, TiN and AuAl₂, and in an earlier test by 38 in VN."}, "notes": ["The spectrum is that of independent particles, without local fields or spin–orbit coupling. The free electrons' damping isn't calculated, but taken as 0.1 eV. The transitions between bands are smeared by 0.1 eV, and their lifetimes, which would smooth peaks and dips, are left out.", "A reflectance is a flat surface's at normal incidence, and the colour is that of its mirror reflection in daylight. They and ε are means over polarisations. The film is free-standing and has that mean ε, and the sunlight is AM1.5G. The sphere is far smaller than the wavelength, and a value for a range is a mean over photon energy. The dip is the lowest clear local minimum from 390 to 750 nm, and its place is only rough.", "Correlation, which makes the electrons of a narrow f band heavier, is left out, so the real plasma energies are probably lower. r²SCAN misplaces the f levels of Ce, so the transitions from or to them are unreliable.", "The lowest plasmon is taken as the first energy at which ε₁ rises through zero with an ε₂ under 2, or under 5 if that zero is sharp. The strongest peak of energy loss can lie far higher. Over 8 eV ε₁ often grazes zero, so the plasmon can be many eV wide, and another zero could have counted. Its energy hasn't been tested against measurement.", "The remaining notes are on the crystal's structure and ground state.", "r²SCAN leaves the 4f electron of trivalent Ce at the Fermi level, which can make an insulator a metal. A partly filled 4f shell has several states in r²SCAN, and a calculation can end in one that is up to 0.1 eV per atom above the lowest."], "values": {"unscreened_plasma_energy_of_free_electrons_eV": 5.48, "lowest_plasmon_eV": 10.36, "interband_onset_eV": null, "reflectance_percent": {"450 nm": 53, "550 nm": 44, "633 nm": 64, "650 nm": 65}, "permittivity_at_633_nm": {"ε1": -9.2, "ε2": 19}, "dip_in_reflectance": {"wavelength_nm": 510, "reflectance_percent": 37}, "interband_ε2": {"0.5 eV": 21, "0.75 eV": 39, "1 eV": 36, "1.25 eV": 33, "1.5 eV": 41, "2 eV": 16, "3 eV": 24, "5 eV": 20}, "plasmonic_quality_−ε1/ε2_at_633_nm": 0.49, "colour_CIELAB": {"L*": 74, "a*": 18, "b*": -3, "C*": 18}, "sunlight_absorbed_by_an_opaque_piece_percent": 40, "daylight_through_a_10_nm_film_percent": 33, "absorption_of_a_small_sphere_in_water_um2_per_um3": {"400 to 700 nm": 12, "700 to 1350 nm": 3.9}, "mean_interband_ε2_from_800_to_2500_nm": 36}, "structure": {"cell": {"a": 8.107}, "sites": [["Ce", "8c", 0.25, 0.25, 0.25], ["Rh", "24e", 0.2516, 0, 0], ["H", "4a", 0, 0, 0]], "relaxed_in": "r²SCAN", "starting_structure": "a calculated one from the Alexandria database"}, "ground_state": {"method": "r²SCAN", "program": "dft", "energy_above_hull_meV_per_atom": 0, "magnetic_order": "none"}, "notes_on_the_results": {"notes": ["The mean ε₁ first rises through zero at 1.14 eV, but with an ε₂ of 34 that is too damped to count as a plasmon. The lowest zero that is sharp, or has little loss, is the plasmon at 10.36 eV.", "Up to 8 eV, the mean ε₂ of the transitions between bands has 5 peaks, of which the lowest in energy and the most prominent are 39 at 0.8 eV, 41 at 1.5 eV, 27 at 2.9 eV and 22 at 5.1 eV. It is already over 1 at 0.3 eV, the lowest energy that is looked at, so no onset is given. A clear window, in which it stays under 1 just above the plasmon, is looked for only where the plasmon lies under 5 eV.", "Between 0.5 and 5 eV, a small sphere of it in water absorbs with its most prominent peak at 4.12 eV, where its cross-section for each volume is 40 μm² per μm³ and ε is −2.1 + 11i. The sphere's plasmon needs ε₁ near −3.5 and a small ε₂."]}, "run_times": {"this_property": ["r²SCAN single point with independent-particle optics (9 atoms, 432 k-points, 162 bands, k·p interpolation between the k-points): 64 s on 4 vCPUs (Intel Xeon)."]}}